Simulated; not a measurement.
{"formula": "K3Ho2ScTe6", "space_group": "C2/m", "property": "effective masses", "method": {"name": "r²SCAN+rVV10 without spin–orbit coupling or phonons, as the bare bands' conductivity masses, averaged over each edge's carriers at 300 K", "program": "Our DFT code and BoltzTraP2 26.3.1", "known_error": "We have no test with 4f electrons in the core, and in our tests against HSE06 with spin–orbit coupling, r²SCAN's mean masses were 8% off for the electrons of 12 semiconductors and 13% off for the holes of nine, which were mostly too light."}, "notes": ["A carrier's mass is the harmonic mean over directions.", "The distance to the next band is the least at one k-point, among the states within 0.1 eV of the edge.", "Spin–orbit coupling on its heavy atoms can change the masses markedly.", "Real 4f levels, which are left out, can lie within the gap, and then take the place of a band edge.", "Coordinates of k are in the reciprocal axes of the conventional cell.", "The remaining notes are on the crystal's structure and ground state.", "Ho is calculated as trivalent, with its 4f electrons held in the core, so their moment and levels are left out. Its PAW file is pslibrary's, regenerated with an added f projector that was set by agreement with VASP.", "The gap in r²SCAN+rVV10 is typically 20 to 30% too narrow, by our tests.", "With spin–orbit coupling a gap in r²SCAN+rVV10 is usually too narrow, so it needn't be nearer the real one than the gap without.", "The ground state's values with spin–orbit coupling are our DFT code's without it, plus the changes that VASP finds in r²SCAN, since our DFT code can't add it with our PAW files that hold 4f electrons in the core."], "caution": "The crystal's structure or ground state is in some doubt; see the notes after the results.", "values": {"electron_mass_mₑ": 0.59, "electron_masses_by_direction_mₑ": {"along b": 0.49, "at 2° from a": 0.5, "at 2° from the normal to the ab plane": 0.97}, "electron_density_of_states_mass_mₑ": 1.6, "effective_density_of_conduction_states_at_300_K_per_cm3": 4.9e+19, "conduction_bottom_at": "zone-boundary point k = (0, 1, 0)", "distance_to_the_next_conduction_band_eV": 0.17, "hole_mass_mₑ": 0.49, "hole_masses_by_direction_mₑ": {"along a": 0.35, "along b": 0.35, "normal to the ab plane": 2.4}, "hole_density_of_states_mass_mₑ": 0.95, "effective_density_of_valence_states_at_300_K_per_cm3": 2.3e+19, "valence_top_at": "Γ", "distance_to_the_next_valence_band_eV": 0.0}, "structure": {"cell": {"a": 7.595, "b": 13.154, "c": 8.474, "beta": 107.41}, "sites": [["K", "2a", 0, 0, 0], ["K", "4g", 0, 0.3301, 0], ["Ho", "4h", 0, 0.1662, 0.5], ["Sc", "2d", 0, 0.5, 0.5], ["Te", "4i", 0.2458, 0, 0.7079], ["Te", "8j", 0.2308, 0.338, 0.7067]], "relaxed_in": "r²SCAN+rVV10", "starting_structure": "a calculated one from the Alexandria database"}, "ground_state": {"method": "r²SCAN+rVV10", "program": "our DFT code", "energy_above_hull_meV_per_atom": 4, "magnetic_order_without_4f_moments": "none"}, "notes_on_the_results": {"notes": ["Two bands meet at the valence top, to within 5 meV.", "The remaining notes are on the crystal's structure and ground state.", "The ground state's band edges weren't searched for again with spin–orbit coupling, so its gap with that may be too wide."]}, "run_times": {"this_property": ["Our DFT code, r²SCAN+rVV10 single point with band energies, 6 runs (12 atoms, 3×3×3 k-mesh): from 7 s (bands at 52 k-points) to 33 s (bands at 320 k-points) on 16 vCPUs, summing to 2.0 min.", "BoltzTraP2, band interpolation and Boltzmann transport (12 atoms, 6 bands, 703 irreducible k-points): 16 s on 4 vCPUs (AMD EPYC).", "Together these used 33 vCPU-minutes."]}}